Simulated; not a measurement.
{"formula": "ZnMnSnO4", "space_group": "P4_122", "property": "Bader charges", "method": {"name": "r²SCAN+U (U = 1.7 eV on Mn), with Bader's analysis of the density", "program": "our DFT code", "known_error": "In our tests on over 100 crystals, our DFT code's and VASP's mean charges of an element differed by 0.01 e in the median, and by about 0.3 e at most, in perchlorates, where our DFT code's match a calculation with all the electrons."}, "notes": ["A Bader charge is not an oxidation state: in a salt it's usually smaller, and in an alloy it also counts how the atoms share the space.", "Our own script averages the atoms' charges, and gives any maximum of the density on a bond between two like atoms of a non-metal or metalloid to those atoms.", "The values leave out spin–orbit coupling.", "The remaining notes are on the crystal's structure and ground state.", "In our tests on oxides of divalent Mn or Ni, the gap in r²SCAN with a U was mostly too narrow, by up to 1.8 eV.", "r²SCAN+U can choose the wrong magnetic order, or give one to a crystal that really has none."], "values": {"mean_charges_e": {"Zn": 1.35, "Mn": 1.5, "Sn": 2.53, "O": -1.34}, "mean_basin_volumes_Å3": {"Zn": 8.9, "Mn": 12.5, "Sn": 9.9, "O": 13.3}}, "structure": {"cell": {"a": 6.229, "c": 8.743}, "sites": [["Zn", "4a", 0, 0.2292, 0], ["Mn", "4c", 0.2506, 0.2506, 0.375], ["Sn", "4b", 0.5, 0.2383, 0], ["O", "8d", 0.0204, 0.2562, 0.7585], ["O", "8d", 0.259, 0.4763, 0.987]], "relaxed_in": "r²SCAN+U (U = 1.7 eV on Mn)", "starting_structure": "a calculated one from the Open Quantum Materials Database"}, "ground_state": {"method": "r²SCAN+U", "program": "our DFT code", "energy_above_hull_meV_per_atom": 0, "magnetic_order": "antiferromagnetic"}, "run_times": {"this_property": ["Our DFT code, r²SCAN+U single point with Bader charges (28 atoms, 108 k-points, spin-polarised): 58 s on 16 vCPUs (AMD EPYC)."]}}